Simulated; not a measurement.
{"formula": "CaIn", "space_group": "I4/mmm", "property": "surface energy and work function", "of": {"face": "(0 0 1)", "terminations": ["2 Ca, with Ca at 0.35 Å beneath it as cut", "Ca, with 4 In at 1.73 Å beneath it as cut"]}, "method": {"name": "r²SCAN on a slab", "program": "dft", "known_error": "In our r²SCAN tests, work functions were 0.2 eV too low on average and up to 0.7 (37 faces of 16 crystals), and five elements' mean surface energies within 21% of measurement; compounds' are untested."}, "notes": ["The surface stress is rough: in our test on one face of a metal, it went from 0.8 to 1.9 N/m with the mesh and the thickness.", "The cut breaks 29.5 Ca–In (3.33 to 3.35 Å) and 7.4 Ca–Ca (3.70 Å) bonds per nm², for the two new faces together.", "The slab's two sides differ, so its energy and stress are their means, and any pair of numbers is in the order of the terminations.", "The slab is bare and stoichiometric. A learned potential (PET-OMat) chose its cut and starting positions, from which r²SCAN relaxed it, with its middle held. A reconstruction may have been missed, and no other thickness was tried."], "values": {"mean_surface_energy_J_per_m2": 0.95, "work_function_eV": [2.78, 2.69], "mean_tensile_surface_stress_averaged_over_directions_N_per_m": 0.4, "outer_atoms_move_out_from_slab_middle_A": [{"Ca": -0.18}, {"Ca": -0.21}]}, "structure": {"cell": {"a": 7.361, "c": 8.34}, "sites": [["Ca", "4d", 0, 0.5, 0.25], ["Ca", "4e", 0, 0, 0.2078], ["In", "8h", 0.2822, 0.2822, 0]], "relaxed_in": "r²SCAN", "starting_structure": "a calculated one from the Materials Project", "slab": {"atoms": 24, "thickness_A": 12.5, "surface_cell": {"a": 7.36, "b": 7.36, "gamma": 90.0}}}, "ground_state": {"method": "r²SCAN", "program": "dft", "energy_above_hull_meV_per_atom": 0, "magnetic_order": "none"}, "notes_on_the_results": {"notes": ["Another cut of this face gives 0.96 J/m², as the mean of its two sides.", "Another cut of this face gives 0.94 J/m²."]}, "run_times": {"this_property": ["The learned potential PET-OMat, first guess at the structure, which DFT may not use (8 atoms): 9 s on 4 vCPUs (AMD EPYC).", "The learned potential PET-OMat, screening and relaxations of candidate slabs, 3 runs (at most 112 atoms): from 28 s (1 face) to 2.4 min (12 faces) on 16 vCPUs, summing to 3.4 min.", "r²SCAN relaxation in a fixed cell, 6 runs (cell with vacuum): from 22 s (24 atoms, 25 k-points, 4 steps) to 55 s (48 atoms, 15 k-points, 4 steps) on 16 vCPUs (AMD EPYC), summing to 3.2 min.", "r²SCAN single point, 7 runs: from 25 s (24 atoms, 64 k-points, cell with vacuum) to 80 s (48 atoms, 32 k-points, cell with vacuum) on 16 vCPUs, summing to 4.4 min.", "r²SCAN single point, 3 runs (8 atoms): from 14 s (1,024 k-points) to 32 s (972 k-points) on 4 vCPUs (AMD EPYC), summing to 77 s.", "Together these used 3.0 vCPU-hours.", "These runs were for 6 cuts of its faces together."]}}